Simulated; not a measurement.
{"formula": "Ti6Ir5Ga", "space_group": "C2/m", "property": "magnetic ground state among collinear orders", "method": {"name": "r²SCAN", "program": "dft", "known_error": "On metals with no moment on V to Ni or in an f shell in our tests, it told rightly whether a magnet has a net moment or is an antiferromagnet in 4 of 7, gave moments to 7 of 18 that have no magnetic order, and made weak magnets' moments several times too large. Its competing phases and elements may have used any of our builds. Put on one zero, their energies agreed within 0.13 meV per atom in nine of ten, but about one magnetic run in fifty ended in another state."}, "notes": ["The moments are spins alone, and a site's is that within a sphere whose radius is about 0.4 of its atom's shortest bond.", "A label such as Ti2 counts that element's sites, in the structure's order.", "The values with spin–orbit coupling rest on a further run, with no atom moved and the spins started along c. All the others leave it out.", "r²SCAN can give a metal moments that are too large, or that the real one lacks, and can choose the wrong order."], "caution": "Some of these results are doubtful; see the notes after them.", "values": {"magnetic_order": "antiferromagnetic", "kind_of_order_is_decided_in_this_method": true, "net_moment_μB_per_formula_unit": 0.0, "site_moments_μB": {"Ti2": [0.43, -0.43]}, "with_spin_orbit": {"sizes_of_spin_moments_μB": {"Ti": {"from": 0.01, "to": 0.43}}}, "without_it_on_the_same_k_points": {"sizes_of_spin_moments_μB": {"Ti": {"from": 0.01, "to": 0.43}}}, "list_of_orders": [{"order": "the ground state's order (spins opposed in none of the Ti2–Ti2 pairs at 2.94 Å, all at 3.52 Å and all at 4.73 Å)", "energy_meV_per_magnetic_atom": -15.1}, {"order": "spins opposed in none of the Ti2–Ti2 pairs at 2.94 Å, all at 3.52 Å and none at 4.73 Å", "energy_meV_per_magnetic_atom": -13.6}, {"order": "spins opposed in all of the Ti2–Ti2 pairs at 2.94 Å, none at 3.52 Å and none at 4.73 Å", "energy_meV_per_magnetic_atom": -10.5}, {"order": "spins opposed in all of the Ti2–Ti2 pairs at 2.94 Å, none at 3.52 Å and all at 4.73 Å", "energy_meV_per_magnetic_atom": -8.8}, {"order": "parallel spins", "energy_meV_per_magnetic_atom": 0}]}, "structure": {"cell": {"a": 13.7, "b": 5.934, "c": 4.528, "beta": 101.92}, "sites": [["Ti", "4g", 0, 0.2495, 0], ["Ti", "8j", 0.1759, 0.248, 0.6334], ["Ir", "2c", 0, 0, 0.5], ["Ir", "4i", 0.158, 0, 0.117], ["Ir", "4i", 0.3443, 0, 0.8926], ["Ga", "2d", 0, 0.5, 0.5]], "relaxed_in": "r²SCAN", "starting_structure": "a calculated one from the Alexandria database"}, "ground_state": {"method": "r²SCAN", "program": "dft", "energy_above_hull_meV_per_atom": 10}, "notes_on_the_results": {"notes": ["By their coarse meshes of k-points, the list's energies can be several meV off.", "Spins are parallel out to 2.99 Å, and opposed in all of the Ti2–Ti2 pairs at 3.51 Å and in none at 3.92 Å.", "This is the lowest state found from 18 collinear starts. The list's distances and energies, per magnetic atom, are from rougher runs with fewer k-points, on the structure relaxed from parallel spins. With the two compared states relaxed and with the full k-points, this state lies 15.4 meV per magnetic atom below parallel spins. The list leaves out further states, from −2.6 up. The atoms that count as magnetic here are 2/3 of the Ti."]}}